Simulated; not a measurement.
{"formula": "C6H12N2S2", "space_group": "P2_1/c", "property": "phonon spectrum", "method": {"name": "harmonic phonons by finite displacements in r²SCAN+rVV10", "program": "The DFT code for the forces and phonopy 4.13 for the interpolation, with our own scripts for the force constants and sums", "known_error": "In our tests of r²SCAN on insulators without moments, the highest optical frequency at Γ, without any longitudinal shift, was typically 1.3% from the measured one (91 crystals) and the entropy at 298 K 1.2% (62), with nine in ten within about 6 and 4%, but one soft polar mode was 30% too low."}, "notes": ["The force constants are from frozen waves at 8 distinct wavevectors, on a superlattice that is at least 9 Å across.", "The LO–TO splitting is from Born charges and ε∞ found by perturbation theory with r²SCAN.", "The optical frequencies at Γ are without the shift of the longitudinal modes.", "The sums over the modes are given whether or not the crystal survives to each temperature, and leave out anharmonicity and thermal expansion.", "The low modes, which move whole molecules or free atoms against one another, weren't tested against measurement.", "An instability between the calculated wavevectors could be missed, as could a weak one to a uniform strain.", "The Debye temperature is that of a Debye spectrum with the same mean frequency, and can lie far from the usual one, which rests on the sound waves.", "The dispersion's lines are in the reciprocal axes of the conventional cell, and run from Γ up to the wave that doubles the primitive cell. A point with * is interpolated, which is least sure for the lowest branches, and can make a real mode imaginary. At ζ = 0 the longitudinal modes have their shift for that direction. On a superlattice under 10 Å across, a low mode with * can be off by half or more, as one was in our test of HfVGe. Only the lowest and the highest modes are listed, and … stands for the rest.", "Wavevectors q are in the reciprocal axes of the conventional cell.", "The remaining notes are on the crystal's structure and ground state.", "In a crystal of molecules, the gap in r²SCAN+rVV10 was typically 35 to 45% narrower than by G₀W₀ in our tests."], "caution": "Some of these results are doubtful; see the notes after them.", "structure": {"cell": {"a": 9.479, "b": 4.847, "c": 10.156, "beta": 123.11}, "sites": [["C", "4e", 0.0391, 0.1056, 0.0662], ["C", "4e", 0.2405, 0.6196, 0.8036], ["C", "4e", 0.3609, 0.09, 0.3035], ["H", "4e", 0.0422, 0.7128, 0.9695], ["H", "4e", 0.0599, 0.1571, 0.2724], ["H", "4e", 0.2433, 0.6889, 0.248], ["H", "4e", 0.2728, 0.6673, 0.9221], ["H", "4e", 0.3859, 0.2617, 0.3834], ["H", "4e", 0.48, -0.0019, 0.3333], ["N", "4e", 0.071, 0.5016, 0.712], ["S", "4e", 0.2488, 0.2096, 0.1013]], "relaxed_in": "r²SCAN+rVV10", "starting_structure": "a measured one from the Crystallography Open Database"}, "values": {"has_imaginary_modes": null, "highest_frequency_cm-1": 3351, "optical_frequencies_at_gamma_cm-1": [61, 66, 69, 74, 81, 84, 102, 102, 106, 123, 147, 148, 150, 151, 165, 185, 197, 246, 251, 273, 287, 288, 293, 425, 430, 446, 451, 480, 485, 541, 549, 557, 565, 592, 598, 689, 692, 698, 699, 706, 709, 752, 754, 877, 878, 882, 883, 908, 916, 927, 930, 933, 934, 934, 936, 950, 966, 973, 1003, 1014, 1016, 1049, 1062, 1064, 1072, 1123, 1125, 1141, 1145, 1153, 1155, 1172, 1174, 1177, 1177, 1208, 1209, 1213, 1214, 1255, 1257, 1279, 1282, 1307, 1313, 1348, 1349, 1357, 1357, 1359, 1361, 1401, 1407, 1459, 1461, 1463, 1463, 1478, 1478, 1480, 1481, 1506, 1509, 1516, 1526, 3010, 3010, 3010, 3011, 3020, 3021, 3021, 3021, 3043, 3043, 3059, 3060, 3084, 3084, 3085, 3086, 3091, 3092, 3092, 3092, 3319, 3320, 3342, 3347], "highest_longitudinal_frequency_at_gamma_cm-1": 3351, "frequencies_at_zone_boundary_cm-1": {"q = (1/2, 0, 0)": [30, 30, 59, 59, 65, 65, 75, 78, 80, 100, 103, 112, 128, 140, 146, 150, 151, 167, 181, 194, 240, 255, 283, 285, 286, 288, 423, 431, 445, 453, 481, 483, 540, 549, 558, 567, 592, 598, 693, 694, 696, 697, 707, 708, 753, 755, 878, 879, 883, 884, 909, 917, 929, 930, 930, 934, 936, 939, 952, 967, 971, 1000, 1017, 1020, 1041, 1056, 1070, 1079, 1122, 1125, 1143, 1145, 1154, 1155, 1173, 1174, 1175, 1178, 1205, 1209, 1212, 1218, 1254, 1258, 1280, 1283, 1307, 1311, 1349, 1350, 1357, 1358, 1358, 1359, 1401, 1406, 1459, 1462, 1462, 1463, 1477, 1478, 1480, 1480, 1505, 1510, 1516, 1526, 3010, 3010, 3010, 3011, 3021, 3021, 3021, 3021, 3043, 3043, 3060, 3060, 3084, 3084, 3085, 3085, 3091, 3092, 3092, 3092, 3319, 3320, 3344, 3349], "q = (1/2, 0, 1/2)": [39, 39, 49, 49, 67, 67, 67, 67, 87, 87, 107, 107, 135, 135, 146, 146, 160, 160, 192, 192, 249, 249, 281, 281, 291, 291, 428, 428, 448, 448, 483, 483, 544, 544, 562, 562, 595, 595, 693, 693, 698, 698, 709, 709, 753, 753, 878, 878, 884, 884, 912, 912, 932, 932, 934, 934, 938, 938, 952, 952, 995, 995, 1015, 1015, 1053, 1053, 1071, 1071, 1124, 1124, 1142, 1142, 1155, 1155, 1174, 1174, 1176, 1176, 1208, 1208, 1214, 1214, 1256, 1256, 1280, 1280, 1310, 1310, 1349, 1349, 1357, 1357, 1360, 1360, 1404, 1404, 1461, 1461, 1462, 1462, 1478, 1478, 1479, 1479, 1506, 1506, 1522, 1522, 3010, 3010, 3010, 3010, 3021, 3021, 3021, 3021, 3043, 3043, 3060, 3060, 3084, 3084, 3085, 3085, 3092, 3092, 3092, 3092, 3320, 3320, 3349, 3349], "q = (0, 0, 1/2)": [40, 40, 53, 53, 61, 61, 73, 73, 94, 94, 110, 110, 139, 139, 146, 146, 153, 153, 189, 189, 248, 248, 279, 279, 292, 292, 428, 428, 448, 448, 482, 482, 543, 543, 563, 563, 595, 595, 692, 692, 697, 697, 707, 707, 754, 754, 880, 880, 880, 880, 913, 913, 930, 930, 934, 934, 936, 936, 952, 952, 992, 992, 1018, 1018, 1047, 1047, 1075, 1075, 1124, 1124, 1145, 1145, 1154, 1154, 1172, 1172, 1177, 1177, 1208, 1208, 1214, 1214, 1256, 1256, 1282, 1282, 1309, 1309, 1350, 1350, 1358, 1358, 1359, 1359, 1404, 1404, 1460, 1460, 1463, 1463, 1478, 1478, 1479, 1479, 1506, 1506, 1523, 1523, 3010, 3010, 3010, 3010, 3021, 3021, 3021, 3021, 3043, 3043, 3060, 3060, 3084, 3084, 3085, 3085, 3092, 3092, 3092, 3092, 3319, 3319, 3345, 3345], "q = (1/2, 1/2, 1/2)": [46, 46, 64, 64, 71, 71, 87, 87, 98, 98, 116, 116, 123, 123, 142, 142, 161, 161, 172, 172, 254, 254, 282, 282, 300, 300, 438, 438, 444, 444, 482, 482, 543, 543, 559, 559, 595, 595, 690, 690, 696, 696, 706, 706, 757, 757, 878, 878, 880, 880, 921, 921, 928, 928, 936, 936, 938, 938, 942, 942, 988, 988, 1017, 1017, 1058, 1058, 1067, 1067, 1122, 1122, 1138, 1138, 1160, 1160, 1174, 1174, 1183, 1183, 1201, 1201, 1206, 1206, 1241, 1241, 1277, 1277, 1303, 1303, 1352, 1352, 1360, 1360, 1361, 1361, 1411, 1411, 1458, 1458, 1461, 1461, 1481, 1481, 1482, 1482, 1509, 1509, 1522, 1522, 3011, 3011, 3012, 3012, 3019, 3019, 3019, 3019, 3043, 3043, 3060, 3060, 3085, 3085, 3085, 3085, 3091, 3091, 3091, 3091, 3332, 3332, 3336, 3336], "q = (0, 1/2, 0)": [49, 49, 61, 61, 78, 78, 87, 87, 94, 94, 114, 114, 129, 129, 135, 135, 161, 161, 173, 173, 254, 254, 283, 283, 300, 300, 438, 438, 444, 444, 482, 482, 543, 543, 559, 559, 595, 595, 689, 689, 697, 697, 706, 706, 757, 757, 878, 878, 881, 881, 921, 921, 926, 926, 936, 936, 939, 939, 942, 942, 988, 988, 1018, 1018, 1058, 1058, 1067, 1067, 1122, 1122, 1139, 1139, 1160, 1160, 1174, 1174, 1182, 1182, 1201, 1201, 1206, 1206, 1241, 1241, 1277, 1277, 1303, 1303, 1351, 1351, 1359, 1359, 1363, 1363, 1411, 1411, 1458, 1458, 1461, 1461, 1479, 1479, 1484, 1484, 1508, 1508, 1523, 1523, 3011, 3011, 3012, 3012, 3019, 3019, 3019, 3019, 3043, 3043, 3060, 3060, 3085, 3085, 3085, 3085, 3091, 3091, 3092, 3092, 3332, 3332, 3336, 3336], "q = (1/2, 1/2, 0)": [59, 59, 62, 62, 82, 82, 83, 83, 95, 95, 122, 122, 129, 129, 138, 138, 154, 154, 169, 169, 252, 252, 287, 287, 295, 295, 438, 438, 444, 444, 481, 481, 543, 543, 560, 560, 595, 595, 690, 690, 696, 696, 706, 706, 757, 757, 877, 877, 881, 881, 920, 920, 928, 928, 934, 934, 940, 940, 944, 944, 985, 985, 1022, 1022, 1050, 1050, 1073, 1073, 1121, 1121, 1140, 1140, 1159, 1159, 1173, 1173, 1182, 1182, 1198, 1198, 1210, 1210, 1240, 1240, 1277, 1277, 1303, 1303, 1352, 1352, 1359, 1359, 1363, 1363, 1411, 1411, 1458, 1458, 1460, 1460, 1480, 1480, 1484, 1484, 1507, 1507, 1523, 1523, 3011, 3011, 3013, 3013, 3019, 3019, 3019, 3019, 3043, 3043, 3060, 3060, 3085, 3085, 3085, 3085, 3091, 3091, 3092, 3092, 3332, 3332, 3336, 3336], "q = (0, 1/2, 1/2)": [67, 67, 69, 69, 76, 76, 83, 83, 96, 96, 118, 118, 119, 119, 143, 143, 154, 154, 172, 172, 252, 252, 289, 289, 294, 294, 439, 439, 443, 443, 481, 481, 542, 542, 560, 560, 595, 595, 691, 691, 695, 695, 706, 706, 757, 757, 878, 878, 880, 880, 920, 920, 927, 927, 936, 936, 939, 939, 943, 943, 985, 985, 1021, 1021, 1050, 1050, 1073, 1073, 1121, 1121, 1140, 1140, 1159, 1159, 1174, 1174, 1182, 1182, 1197, 1197, 1210, 1210, 1240, 1240, 1278, 1278, 1303, 1303, 1352, 1352, 1361, 1361, 1362, 1362, 1411, 1411, 1458, 1458, 1460, 1460, 1480, 1480, 1483, 1483, 1509, 1509, 1522, 1522, 3011, 3011, 3013, 3013, 3019, 3019, 3019, 3019, 3043, 3043, 3060, 3060, 3085, 3085, 3085, 3085, 3091, 3091, 3092, 3092, 3332, 3332, 3336, 3336]}, "dispersion_cm-1": {"(ζ, 0, 0)": {"ζ = 0": [0, 0, 0, 61, 66, 69, 74, 81, 84, 102, 102, 106, 124, 147, 149, 150, 151, "…", 3092, 3319, 3320, 3344, 3347], "ζ = 1/4*": [20, 21, 42, 57, 64, 72, 75, 80, 81, 102, 103, 106, 127, 144, 146, "…", 3092, 3319, 3320, 3344, 3348], "ζ = 1/2": [30, 30, 59, 59, 65, 65, 75, 78, 80, 100, 103, 112, 128, 140, 146, "…", 3092, 3319, 3320, 3344, 3349]}, "(0, ζ, 0)": {"ζ = 0": [0, 0, 0, 61, 66, 69, 73, 81, 84, 102, 102, 106, 123, 147, 148, 151, 156, "…", 3092, 3319, 3327, 3342, 3347], "ζ = 1/4*": [30, 47, 56, 65, 66, 70, 81, 82, 87, 88, 110, 120, 122, 136, 146, "…", 3092, 3324, 3330, 3339, 3343], "ζ = 1/2": [49, 49, 61, 61, 78, 78, 87, 87, 94, 94, 114, 114, 129, 129, 135, 135, 161, 161, 173, 173, 254, 254, 283, 283, 299, 299, 438, 438, 444, 444, "…", 3085, 3085, 3091, 3091, 3092, 3092, 3332, 3332, 3336, 3336]}, "(0, 0, ζ)": {"ζ = 0": [0, 0, 0, 61, 66, 69, 74, 81, 84, 102, 102, 106, 123, 147, 148, 150, 151, "…", 3093, 3319, 3320, 3344, 3347], "ζ = 1/4*": [21, 24, 43, 60, 64, 65, 66, 83, 86, 100, 106, 106, 130, 144, 148, "…", 3093, 3319, 3320, 3345, 3347], "ζ = 1/2": [40, 40, 53, 53, 61, 61, 73, 73, 94, 94, 110, 110, 139, 139, 146, 146, 153, 153, 189, 189, 248, 248, 279, 279, 292, 292, 428, 428, 448, 448, "…", 3085, 3085, 3092, 3092, 3092, 3092, 3319, 3319, 3345, 3345]}}, "density_of_states": {"bin_width_cm-1": 200, "percent_of_modes": [15, 5, 9, 6, 12, 12, 12, 11, 0, 0, 0, 0, 0, 0, 0, 15, 3]}, "mean_frequency_cm-1": 1242, "mean_frequency_by_element_cm-1": {"C": 797, "H": 1715, "N": 711, "S": 268}, "debye_temperature_of_the_mean_frequency_K": 2382, "widest_gap_cm-1": 1483, "branch_groups": [{"branches": 20, "range_cm-1": [0, 199], "kinetic_energy_percent": {"C": 40, "S": 32, "N": 15, "H": 13}}, {"branches": 2, "range_cm-1": [240, 257], "kinetic_energy_percent": {"S": 48, "C": 28, "H": 12, "N": 11}}, {"branches": 4, "range_cm-1": [273, 300], "kinetic_energy_percent": {"C": 41, "H": 33, "S": 21}}, {"branches": 4, "range_cm-1": [423, 453], "kinetic_energy_percent": {"N": 29, "H": 26, "C": 25, "S": 21}}, {"branches": 2, "range_cm-1": [480, 486], "kinetic_energy_percent": {"S": 51, "C": 28, "N": 10, "H": 10}}, {"branches": 2, "range_cm-1": [540, 549], "kinetic_energy_percent": {"C": 35, "H": 26, "N": 24, "S": 14}}, {"branches": 2, "range_cm-1": [557, 567], "kinetic_energy_percent": {"C": 41, "H": 23, "N": 20, "S": 16}}, {"branches": 2, "range_cm-1": [592, 598], "kinetic_energy_percent": {"N": 42, "C": 35, "H": 15}}, {"branches": 6, "range_cm-1": [689, 711], "kinetic_energy_percent": {"C": 56, "H": 21, "S": 17}}, {"branches": 2, "range_cm-1": [752, 757], "kinetic_energy_percent": {"C": 66, "H": 20, "N": 13}}, {"branches": 4, "range_cm-1": [876, 884], "kinetic_energy_percent": {"H": 41, "C": 30, "N": 28}}, {"branches": 12, "range_cm-1": [908, 1006], "kinetic_energy_percent": {"H": 48, "C": 47}}, {"branches": 2, "range_cm-1": [1014, 1022], "kinetic_energy_percent": {"C": 49, "H": 45}}, {"branches": 4, "range_cm-1": [1041, 1079], "kinetic_energy_percent": {"H": 72, "C": 20}}, {"branches": 2, "range_cm-1": [1121, 1127], "kinetic_energy_percent": {"C": 41, "N": 37, "H": 22}}, {"branches": 2, "range_cm-1": [1138, 1145], "kinetic_energy_percent": {"H": 49, "C": 34, "N": 17}}, {"branches": 2, "range_cm-1": [1153, 1161], "kinetic_energy_percent": {"H": 68, "C": 25}}, {"branches": 4, "range_cm-1": [1171, 1183], "kinetic_energy_percent": {"H": 65, "C": 27}}, {"branches": 4, "range_cm-1": [1197, 1218], "kinetic_energy_percent": {"H": 81, "C": 14}}, {"branches": 2, "range_cm-1": [1240, 1258], "kinetic_energy_percent": {"H": 72, "C": 23}}, {"branches": 2, "range_cm-1": [1276, 1283], "kinetic_energy_percent": {"H": 83, "C": 15}}, {"branches": 2, "range_cm-1": [1303, 1313], "kinetic_energy_percent": {"H": 82, "C": 14}}, {"branches": 6, "range_cm-1": [1348, 1363], "kinetic_energy_percent": {"H": 78, "C": 17}}, {"branches": 2, "range_cm-1": [1401, 1411], "kinetic_energy_percent": {"H": 71, "C": 25}}, {"branches": 4, "range_cm-1": [1458, 1463], "kinetic_energy_percent": {"H": 92}}, {"branches": 4, "range_cm-1": [1477, 1484], "kinetic_energy_percent": {"H": 92}}, {"branches": 2, "range_cm-1": [1505, 1510], "kinetic_energy_percent": {"H": 87}}, {"branches": 2, "range_cm-1": [1516, 1526], "kinetic_energy_percent": {"H": 84}}, {"branches": 8, "range_cm-1": [3009, 3021], "kinetic_energy_percent": {"H": 94}}, {"branches": 2, "range_cm-1": [3043, 3043], "kinetic_energy_percent": {"H": 92}}, {"branches": 2, "range_cm-1": [3059, 3060], "kinetic_energy_percent": {"H": 92}}, {"branches": 8, "range_cm-1": [3084, 3093], "kinetic_energy_percent": {"H": 91}}, {"branches": 4, "range_cm-1": [3319, 3351], "kinetic_energy_percent": {"H": 93}}], "zero_point_energy_meV_per_atom": 231.0, "vibrational_free_energy_meV_per_atom": {"50 K": 231, "100 K": 230, "200 K": 225, "298 K": 217, "600 K": 177, "1000 K": 89}, "vibrational_entropy_J_per_K_mol_atoms": {"50 K": 1.1, "100 K": 3.0, "200 K": 6.2, "298 K": 8.9, "600 K": 16.7, "1000 K": 25.2}, "isochoric_heat_capacity_J_per_K_mol_atoms": {"50 K": 1.9, "100 K": 3.5, "200 K": 5.7, "298 K": 8.1, "600 K": 14.4, "1000 K": 18.7}, "isochoric_specific_heat_at_298_K_J_per_g_K": 1.02, "mean_on_site_force_constant_N_per_m": {"C": 732, "H": 232, "N": 692, "S": 235}, "rms_displacement_along_one_axis_at_298_K_Å": null, "rms_displacement_along_one_axis_at_0_K_Å": null, "rms_displacement_by_axis_at_298_K_Å": null}, "ground_state": {"method": "r²SCAN+rVV10", "program": "dft", "energy_above_hull_meV_per_atom": 147, "magnetic_order": "none"}, "notes_on_the_results": {"notes": ["The zone's boundary is listed only where a wave doubles the cell. The softest mode there has 39% of its kinetic energy on S, 37% on C and 18% on N, and moves the atoms mostly along b.", "A mode at Γ or on the zone's boundary is too soft, beside the calculation's noise, to be sure of its frequency or that it's real, so the displacements are unsettled and may be far off, and the sums at 50 to 200 K are less sure than the rest.", "The remaining notes are on the crystal's structure and ground state.", "Its volume ends 6% smaller than in the measured structure from which it began. The calculation leaves out thermal and zero-point expansion.", "Another structure of this formula, in space group C2/c, made of separate C₆H₁₀N₂ and SH groups, lies 16 meV per atom below the crystal."]}, "run_times": {"this_property": ["r²SCAN+rVV10 single point, 299 runs: from 8 s (44 atoms, 64 k-points) to 84 s (88 atoms, 32 k-points) on 16 vCPUs, summing to 2.0 h.", "r²SCAN DFPT permittivity and Born charges with their ground state (44 atoms, 32 k-points, further k-points of its own for the field's response): 24 s on 16 vCPUs (AMD EPYC).", "phonopy, phonon spectrum and thermal properties from given force constants (44 atoms): 21 s on 4 vCPUs (AMD EPYC).", "phonopy, phonon density of states from given force constants (44 atoms): 9 s on 4 vCPUs (AMD EPYC).", "phonopy, phonon dispersion from given force constants (44 atoms): 3 s on 4 vCPUs (AMD EPYC).", "Together these used 32 vCPU-hours."]}}